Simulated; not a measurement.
{"title": "First ligand exchange, on hydroxylated monoclinic ZrO₂(-111), with 4.5 bridging OH per nm²: Zr(NEtMe)₄ binds at O–H and loses NEtMe as HNEtMe", "sort": "first ligand exchange", "process": "Steps of this sort occur in a precursor's half-cycle of atomic layer deposition. These molecules and this surface are one of many combinations that were calculated for comparison, and need not be a working process.", "equation": "O–H* + Zr(NEtMe)₄ → O–Zr(NEtMe)₃* + HNEtMe", "notation": "A star marks what is bound to the surface. NEtMe is ethylmethylamido.", "surface": "hydroxylated monoclinic ZrO₂(-111), with 4.5 bridging OH per nm²", "molecules": ["Zr(NEtMe)₄, tetrakis(ethylmethylamido)zirconium (TEMAZ)", "HNEtMe, ethylmethylamine"], "series": [{"series": "on several surfaces: Zr(NEtMe)₄ binds at X–H and loses NEtMe as HNEtMe", "what_changes": "the surface", "here": "hydroxylated monoclinic ZrO₂(-111), with 4.5 bridging OH per nm²"}, {"series": "on hydroxylated monoclinic ZrO₂(-111), with 4.5 bridging OH per nm²: M(NEtMe)₄ binds at O–H and loses NEtMe as HNEtMe", "what_changes": "the central atom M", "here": "Zr"}, {"series": "on hydroxylated monoclinic ZrO₂(-111), with 4.5 bridging OH per nm²: ZrL₄ binds at O–H and loses L as HL", "what_changes": "the ligand L", "here": "NEtMe"}, {"series": "on hydroxylated monoclinic ZrO₂(-111), with 4.5 bridging OH per nm²: Zr(NEtMe)₄ loses one NEtMe after another, the first as it arrives from the gas", "what_changes": "the number of ligands already lost", "here": 0}], "method": {"slab": "The slab was cut from the bulk crystal, with 3 trilayers, of which the lowest is held. Water was split on it, at places that were sought with the learned potential PET-MAD and ranked in r²SCAN+rVV10. Its back has the same ending, which is held too. The cell has r²SCAN+rVV10's own lattice constants. Every OH bridges two Zr, whereas half of those on the like face of HfO₂ are terminal, so the two differ in their sites as well as their cation. For this record DFT relaxed all but the 45 held atoms of the slab's 126 (Zr₃₆H₁₂O₇₈), in a periodic cell of 11.97 by 12.18 Å at 114° (1.33 nm²) that is 30 Å high.", "dft": "Plane-wave PAW DFT in our DFT code, with a cutoff of 540 eV (around which the plane waves fade out), the Γ point alone, Gaussian smearing of 0.01 eV and a dipole correction. Each gas is one molecule in a box, at the same cutoff. Structures were converged on r²SCAN+rVV10's own forces, to 0.03 eV/Å unless a doubt says otherwise, by our optimiser, in which a learned potential only chooses the next point. Each energy is then a single point with a search for lower electronic states, magnetic ones included. The values in HSE06-D3(BJ), rev-vdW-DF2, RPBE and ωB97M-V are such single points on r²SCAN+rVV10's structures, and not those methods' own minima or saddles. RPBE has no dispersion term, so can put a state that dispersion binds, as it does a large adsorbed molecule, far too high.", "search": "Paths were searched with the potential PET-MAD (PET-MAD-S 1.6, learned from r²SCAN without spin), with D3(BJ) added. From 22 choices of reacting atoms it relaxed 224 poses with the bonds half made, tried to climb from 32 of them to saddles, and drove the bonds from 20 other starts, and found 37 paths, repeats included. The choices were of these sorts: at an OH bonded to two Zr, with that group's own hydrogen; at an O atom bonded to three Zr, with the proton of a neighbour, an OH bonded to two Zr; at an OH bonded to two Zr, with that group's own hydrogen, from a start that also touches an O atom bonded to three Zr. A second learned potential made 192 further searches for saddles and relaxed 200 poses of the adsorbed gas. 9 of the lowest paths were then tried in DFT. The record gives one that runs downhill from the gas if there is one, and otherwise the lowest, preferring those without side reactions. Each saddle has a negative curvature in DFT, and was followed down on both sides. A lower path, or another reaction altogether, may exist. Any barrier between the gas and the path's start wasn't searched for in DFT.", "zero_point_terms": "They are harmonic, from the vibrations of 16 atoms at and around the reacting bonds, with all the others held. Each is for r²SCAN+rVV10's own states, and needn't suit a method whose value is between others. None is given for a value whose free molecule isn't wholly among those atoms.", "warnings": "The optimiser's points go through the program's interface for dynamics, which can warn of a trajectory's energy whenever the search jumps to an unrelated structure. A real change of electronic state at a given structure shows against its single point, and is then listed as a doubt."}, "known_errors": ["This sort of step missed our check against measurements. Against 4 measured apparent activation energies, of silanes with silica's OH and of water with Al–CH₃, with zero-point terms added, r²SCAN+rVV10 was off by 0.27 eV on average (31% of their mean size), and too low in 2. On the same structures the error was 0.26 eV (30%) in HSE06-D3(BJ), 0.28 eV (33%) in rev-vdW-DF2, 0.48 eV (56%) in RPBE. Of 5 differences over 0.3 eV between those cases, r²SCAN+rVV10 had the right sign in 3, and was off by 0.45 eV (55%) on average. One reference was measured in supercritical CO₂, and one is our slope through two measured rates. No barrier of a metal precursor, or on a nitride, was checked. As a rough test of energies, one molecule's ligand exchanges in r²SCAN+rVV10 released this share of a whole cycle's measured heat, which includes the film's condensation: 72% for Al₂O₃.", "In 97 random steps of this kind, searched with one potential, a second search with twice the tries found a path more than 0.1 eV lower, or one with no barrier, in 16, where barriers averaged 0.9 eV. Three slower ones hadn't ended, and neither search can find a mechanism that wasn't among its routes.", "On our structures, mostly of non-metals, VASP's single points repeated 133 of r²SCAN+rVV10's barriers to 0.008 eV on average (1% of their mean size), and 159 reaction energies to 0.012 eV (1%). A finer k-mesh moved such values by under 0.01 eV on average (under 1%), and by 0.17 eV at most.", "Energies are electronic ones, extrapolated to no smearing, with no zero-point, thermal or entropy terms and no spin–orbit coupling. They hold for this slab and coverage, and the slab's size wasn't varied for this case."], "reacting_bonds": {"site_and_mechanism": "at an OH bonded to two Zr, with that group's own hydrogen", "bonds_to_form": ["H126–N130", "Zr127–O118"], "bonds_to_break": ["O118–H126"], "bonds_free_to_break_or_stay": ["Zr127–N130"]}, "outcome": "One saddle was found on the path. The path's largest rise is from the path's end to the products apart.", "values": [{"quantity": "barrier", "definition": "The energy of the saddle less that of the adsorbed complex. The path itself starts 0.18 eV above the latter, and no barrier between those two was calculated.", "eV": {"r²SCAN+rVV10": 0.21, "HSE06-D3(BJ)": 0.21, "rev-vdW-DF2": 0.17, "RPBE": 0.28, "ωB97M-V": 0.32}, "agreement": "The slab's 4 methods with dispersion span 0.15 eV, or 71% of r²SCAN+rVV10's value.", "zero_point_term_to_add_eV": {"r²SCAN+rVV10": -0.07}}, {"quantity": "saddle's energy from the gas", "definition": "The energy of the saddle less that of the reactants apart. It's negative where the saddle lies below the gas's level.", "eV": {"r²SCAN+rVV10": -2.16, "HSE06-D3(BJ)": -2.45, "rev-vdW-DF2": -1.57, "RPBE": 1.92, "ωB97M-V": -2.35}, "agreement": "The slab's 4 methods with dispersion agree on the sign, and span 0.88 eV, or 41% of r²SCAN+rVV10's value. RPBE, without dispersion, has the opposite sign to r²SCAN+rVV10."}, {"quantity": "reverse barrier", "definition": "The energy of the saddle less that of the path's end.", "eV": {"r²SCAN+rVV10": 2.44, "HSE06-D3(BJ)": 2.57, "rev-vdW-DF2": 2.35, "RPBE": 2.3, "ωB97M-V": 2.6}, "agreement": "The slab's 4 methods with dispersion span 0.25 eV, or 10% of r²SCAN+rVV10's value.", "zero_point_term_to_add_eV": {"r²SCAN+rVV10": -0.14}}, {"quantity": "largest rise", "definition": "Each method's own largest rise from one state to a later one, between the reactants and the products, among the states that it calculated. In r²SCAN+rVV10 it's from the path's end to the products apart.", "eV": {"r²SCAN+rVV10": 1.42, "HSE06-D3(BJ)": 1.45, "rev-vdW-DF2": 1.23, "RPBE": 1.92, "ωB97M-V": 1.57}, "agreement": "The slab's 4 methods with dispersion span 0.34 eV, or 24% of r²SCAN+rVV10's value."}, {"quantity": "adsorption energy", "definition": "The energy of the adsorbed complex less that of the reactants apart. It's negative where the gas binds. The value includes a change of the surface's own, in which Zr105–O118 parted. Only places near the reacting sites were searched.", "eV": {"r²SCAN+rVV10": -2.37, "HSE06-D3(BJ)": -2.66, "rev-vdW-DF2": -1.75, "RPBE": 1.65, "ωB97M-V": -2.67}, "agreement": "The slab's 4 methods with dispersion agree on the sign, and span 0.92 eV, or 39% of r²SCAN+rVV10's value. RPBE, without dispersion, has the opposite sign to r²SCAN+rVV10."}, {"quantity": "reaction energy", "definition": "The energy of the products apart less that of the reactants apart. It's negative where the step releases energy. The surface after was relaxed from this path's end, and may not be in its lowest form.", "eV": {"r²SCAN+rVV10": -3.17, "HSE06-D3(BJ)": -3.57, "rev-vdW-DF2": -2.7, "RPBE": -0.64, "ωB97M-V": -3.39}, "agreement": "The slab's 4 methods with dispersion agree on the sign, and span 0.87 eV, or 27% of r²SCAN+rVV10's value. RPBE, without dispersion, has the same sign as r²SCAN+rVV10."}, {"quantity": "reaction energy before anything leaves", "definition": "The energy of the path's end less that of the reactants apart.", "eV": {"r²SCAN+rVV10": -4.59, "HSE06-D3(BJ)": -5.02, "rev-vdW-DF2": -3.93, "RPBE": -0.37, "ωB97M-V": -4.95}, "agreement": "The slab's 4 methods with dispersion agree on the sign, and span 1.09 eV, or 24% of r²SCAN+rVV10's value. RPBE, without dispersion, has the same sign as r²SCAN+rVV10."}, {"quantity": "desorption energy of what leaves", "definition": "The energy of the products apart less that of the path's end. It includes the surface's relaxation afterwards, and no barrier to it was searched for.", "eV": {"r²SCAN+rVV10": 1.42, "HSE06-D3(BJ)": 1.45, "rev-vdW-DF2": 1.23, "RPBE": -0.27, "ωB97M-V": 1.57}, "agreement": "The slab's 4 methods with dispersion agree on the sign, and span 0.34 eV, or 24% of r²SCAN+rVV10's value. RPBE, without dispersion, has the opposite sign to r²SCAN+rVV10."}], "notes": ["A separate search over sites and conformers found no product of this equation alone that lies more than 0.05 eV below this path's.", "The first path began above the adsorbed complex, and had its top at -2.05 eV from the reactants apart in r²SCAN+rVV10. So the potential also drove the step's bonds from that complex, and DFT tried the lowest of those paths. This record gives the second path. The first's last energy is -2.35 eV.", "No rate is given, since the barrier or the vibrations that were calculated don't support one."], "states": {"about": "All of these are r²SCAN+rVV10's, unless a key names another method. An atom's number is its place in the cell, and a bonded neighbour is any atom within about 1.3 times the sum of the covalent radii, which at a saddle can be a mere contact. Energies count from the surface before the step, with any arriving gas far away. An imaginary wavenumber is from DFT's curvature along a direction that the optimiser's model gave, so its size is a lower limit. Stiff vibrations are the harmonic ones above 1300 cm⁻¹, of the atoms around the reacting bonds alone. A slab's gap and edges are those of the whole thin slab at its k-points, surface states and underside included, so they aren't the material's own. Where a molecule has no bound empty level, its LUMO is a state of its box. The dipole is the whole cell's, and is positive where its positive end is on top.", "in_order": [{"state": "the surface before the step", "is": "a minimum", "lengths_Å": {"O118–H126": 0.96}, "stiff_vibrations_per_cm": [3776], "bonded_neighbours_Å": {"O118": "H126 0.96, Zr98 2.19, Zr105 2.36", "H126": "O118 0.96"}, "bader_charges_e": {"O118": -1.26, "H126": 0.56}, "gap_eV": {"r²SCAN+rVV10": 4.43, "HSE06-D3(BJ)": 5.56}, "band_edges_from_the_vacuum_eV": {"r²SCAN+rVV10": {"highest_filled": -6.52, "lowest_empty": -2.09}, "HSE06-D3(BJ)": {"highest_filled": -7.22, "lowest_empty": -1.67}}, "dipole_e_Å": 0.0}, {"state": "the arriving gas", "is": "a molecule of ZrC₁₂H₃₂N₄", "lengths_Å": {"Zr127–N130": 2.06}, "bonded_neighbours_Å": {"Zr127": "N142 2.05, N130 2.06, N166 2.07, N154 2.08", "N130": "C131 1.45, C129 1.45, Zr127 2.06"}, "bader_charges_e": {"Zr127": 2.36, "N130": -1.26}, "homo_lumo_gap_eV": {"r²SCAN+rVV10": 3.95, "HSE06-D3(BJ)": 4.72}}, {"state": "the adsorbed complex", "is": "a minimum off the path, the lowest that was found with the gas whole, which may lie at another site", "energy_eV": -2.37, "lengths_Å": {"Zr127–N130": 2.11, "N166–Zr105": 2.34, "Zr127–O118": 2.27}, "bonded_neighbours_Å": {"Zr105": "O110 2.10, O84 2.12, O112 2.15, O85 2.19, O108 2.22, O115 2.26, N166 2.34", "O118": "H126 0.96, Zr98 2.13, Zr127 2.27", "Zr127": "N130 2.11, N142 2.15, N154 2.25, N166 2.32, O118 2.27, O108 2.39", "N130": "C129 1.45, C131 1.46, Zr127 2.11", "N166": "C167 1.47, C165 1.48, Zr127 2.32, Zr105 2.34"}, "bader_charges_e": {"Zr105": 2.67, "O118": -1.28, "Zr127": 2.49, "N130": -1.22, "N166": -1.24, "sum over the atoms from the gas": 0.07}, "gap_eV": {"r²SCAN+rVV10": 2.73, "HSE06-D3(BJ)": 3.67}, "dipole_e_Å": 0.14, "other_bonds_since_the_reactants": "Zr102–N154, Zr105–N166 and O108–Zr127 formed, and Zr105–O118 parted"}, {"state": "the path's start", "is": "a minimum", "energy_eV": -2.2, "lengths_Å": {"H126–N130": 2.16, "Zr127–O118": 2.21, "O118–H126": 0.96, "Zr127–N130": 2.12}, "bonded_neighbours_Å": {"O118": "H126 0.96, Zr98 2.18, Zr127 2.21", "H126": "O118 0.96", "Zr127": "N130 2.12, N166 2.14, N154 2.29, N142 2.30, O118 2.21, O108 2.43", "N130": "C131 1.45, C129 1.45, Zr127 2.12"}, "bader_charges_e": {"O118": -1.28, "H126": 0.58, "Zr127": 2.47, "N130": -1.22, "sum over the atoms from the gas": 0.05}, "gap_eV": {"r²SCAN+rVV10": 2.6, "HSE06-D3(BJ)": 3.56}, "dipole_e_Å": 0.06, "other_bonds_since_the_reactants": "Zr102–N142, Zr105–N154 and O108–Zr127 formed, and Zr105–O118 parted"}, {"state": "the saddle", "is": "a saddle", "energy_eV": -2.16, "lengths_Å": {"H126–N130": 1.59, "Zr127–O118": 2.2, "O118–H126": 1.03, "Zr127–N130": 2.23}, "angles_deg": {"O118–H126–N130": 137, "Zr127–N130–H126": 71, "H126–O118–Zr127": 82, "N130–Zr127–O118": 67}, "imaginary_wavenumber_per_cm": 95, "bonded_neighbours_Å": {"O118": "H126 1.03, Zr98 2.14, Zr127 2.20", "H126": "O118 1.03, Zr127 2.29", "Zr127": "N166 2.13, N130 2.23, N142 2.24, N154 2.28, O118 2.20, O108 2.36, H126 2.29", "N130": "C131 1.45, C129 1.46, Zr127 2.23"}, "bader_charges_e": {"O118": -1.32, "H126": 0.59, "Zr127": 2.49, "N130": -1.23}, "gap_eV": {"r²SCAN+rVV10": 2.63, "HSE06-D3(BJ)": 3.59}, "dipole_e_Å": 0.11, "other_bonds_since_the_reactants": "Zr102–N142, Zr105–N154 and O108–Zr127 formed, and Zr105–O118 parted"}, {"state": "the path's end", "is": "a minimum", "energy_eV": -4.59, "lengths_Å": {"H126–N130": 1.02, "Zr127–O118": 1.92, "O118–H126": 2.08, "Zr127–N130": 4.54}, "bonded_neighbours_Å": {"O118": "Zr127 1.92, Zr98 2.11", "H126": "N130 1.02", "Zr127": "O118 1.92, O108 2.20, N166 2.10, N142 2.18, N154 2.23, C143 2.83, C155 2.88", "N130": "H126 1.02, C131 1.47, C129 1.48, Zr100 2.52"}, "bader_charges_e": {"O118": -1.27, "H126": 0.4, "Zr127": 2.46, "N130": -1.1}, "gap_eV": {"r²SCAN+rVV10": 3.26, "HSE06-D3(BJ)": 4.24}, "dipole_e_Å": 0.4, "other_bonds_since_the_reactants": "Zr100–N130, Zr102–N142, Zr105–N154 and O108–Zr127 formed, and Zr105–O118 parted"}, {"state": "the surface after the step", "is": "a minimum", "lengths_Å": {"Zr127–O118": 1.92}, "bonded_neighbours_Å": {"O118": "Zr127 1.92, Zr98 2.08", "Zr127": "O118 1.92, O108 2.21, N166 2.09, N142 2.19, N154 2.23, C143 2.84, C155 2.89"}, "bader_charges_e": {"O118": -1.25, "Zr127": 2.45}, "gap_eV": {"r²SCAN+rVV10": 3.12, "HSE06-D3(BJ)": 4.11}, "band_edges_from_the_vacuum_eV": {"r²SCAN+rVV10": {"highest_filled": -4.91, "lowest_empty": -1.79}, "HSE06-D3(BJ)": {"highest_filled": -5.51, "lowest_empty": -1.4}}, "dipole_e_Å": 0.24, "other_bonds_since_the_reactants": "Zr102–N142, Zr105–N154 and O108–Zr127 formed, and Zr105–O118 parted"}, {"state": "the leaving gas", "is": "a molecule of C₃H₉N", "lengths_Å": {"H126–N130": 1.01}, "bonded_neighbours_Å": {"H126": "N130 1.01", "N130": "H126 1.01, C131 1.45, C129 1.45"}, "bader_charges_e": {"H126": 0.33, "N130": -1.03}, "homo_lumo_gap_eV": {"r²SCAN+rVV10": 5.15, "HSE06-D3(BJ)": 5.6}}]}, "structures": {"about": "Positions in Å of the reacting groups and the atoms that hold them, with the vacuum along +z. The slab is periodic in its plane, so two bonded atoms may be printed a cell apart. The minima and saddles are r²SCAN+rVV10's.", "the path's start": "Zr98 -3.63 9.42 14.32; Zr100 -6.75 10.66 14.37; Zr102 -1.09 7.02 14.64; Zr105 -0.55 11.03 14.86; O108 -1.56 9.17 15.27; O118 -3.71 8.59 16.33; H126 -4.48 8.81 16.88; Zr127 -2.04 9.18 17.65; C128 -5.96 10.84 17.56; C129 -4.48 11.05 17.89; N130 -3.78 9.97 18.56; C131 -4.46 9.56 19.77; H132 -6.13 9.91 16.99; H133 -6.32 11.70 16.98; H134 -6.57 10.77 18.46; H135 -3.97 11.28 16.94; H136 -4.41 11.97 18.48; H137 -5.46 9.14 19.58; H138 -4.61 10.41 20.46; H139 -3.88 8.80 20.29; C140 -3.00 5.84 18.14; C141 -1.53 5.88 17.80; N142 -1.12 7.13 17.13; C143 0.32 7.32 17.35; H144 -3.29 6.69 18.77; H145 -3.63 5.86 17.25; H146 -3.23 4.92 18.70; H147 -0.95 5.73 18.71; H148 -1.28 5.02 17.16; H149 0.88 6.42 17.06; H150 0.69 8.15 16.73; H151 0.58 7.54 18.39; C152 1.48 12.03 18.02; C153 0.42 10.93 18.16; N154 -0.81 11.09 17.34; C155 -1.45 12.34 17.80; H156 1.16 12.96 18.51; H157 2.40 11.71 18.51; H158 1.69 12.29 16.98; H159 0.86 9.96 17.95; H160 0.14 10.90 19.22; H161 -2.42 12.49 17.36; H162 -1.55 12.36 18.89; H163 -0.84 13.22 17.53; C164 -1.80 7.07 21.42; C165 -0.84 7.76 20.45; N166 -1.42 8.84 19.67; C167 -1.59 9.98 20.57; H168 -1.27 6.30 21.99; H169 -2.24 7.76 22.14; H170 -2.61 6.58 20.88; H171 0.01 8.16 21.04; H172 -0.41 7.00 19.81; H173 -2.24 9.74 21.42; H174 -0.62 10.29 21.00; H175 -2.03 10.83 20.07", "the saddle": "Zr98 -3.65 9.41 14.33; Zr100 -6.75 10.66 14.37; Zr102 -1.09 7.01 14.62; Zr105 -0.55 11.03 14.85; O108 -1.53 9.16 15.27; O118 -3.73 8.57 16.30; H126 -4.27 8.90 17.11; Zr127 -2.03 9.12 17.57; C128 -6.10 10.87 17.58; C129 -4.61 10.97 17.90; N130 -4.00 9.75 18.42; C131 -4.63 9.31 19.65; H132 -6.30 9.98 16.96; H133 -6.44 11.77 17.06; H134 -6.72 10.76 18.47; H135 -4.11 11.27 16.98; H136 -4.47 11.81 18.61; H137 -5.65 8.94 19.48; H138 -4.71 10.12 20.39; H139 -4.06 8.50 20.09; C140 -2.99 5.83 18.13; C141 -1.51 5.89 17.82; N142 -1.10 7.13 17.14; C143 0.34 7.33 17.35; H144 -3.29 6.67 18.77; H145 -3.59 5.86 17.23; H146 -3.22 4.91 18.67; H147 -0.95 5.77 18.75; H148 -1.23 5.02 17.20; H149 0.90 6.43 17.05; H150 0.70 8.16 16.74; H151 0.61 7.53 18.39; C152 1.39 12.05 18.06; C153 0.37 10.92 18.18; N154 -0.86 11.06 17.34; C155 -1.53 12.29 17.80; H156 1.05 12.96 18.54; H157 2.32 11.76 18.55; H158 1.61 12.31 17.02; H159 0.84 9.97 17.95; H160 0.07 10.86 19.23; H161 -2.51 12.41 17.35; H162 -1.64 12.31 18.89; H163 -0.96 13.18 17.52; C164 -1.78 7.09 21.41; C165 -0.86 7.84 20.45; N166 -1.51 8.85 19.62; C167 -1.83 9.98 20.48; H168 -1.20 6.38 22.01; H169 -2.29 7.76 22.11; H170 -2.54 6.53 20.87; H171 -0.06 8.33 21.04; H172 -0.36 7.11 19.83; H173 -2.48 9.71 21.32; H174 -0.92 10.40 20.93; H175 -2.34 10.77 19.94", "the path's end": "Zr98 -3.67 9.42 14.37; Zr100 -6.77 10.65 14.48; Zr102 -1.05 6.97 14.55; Zr105 -0.56 11.06 14.81; O108 -1.48 9.06 15.12; O118 -3.76 9.04 16.44; H126 -5.28 10.40 16.85; Zr127 -2.03 8.96 17.25; C128 -8.05 11.85 18.04; C129 -6.58 11.70 17.76; N130 -6.30 10.49 16.95; C131 -6.73 9.27 17.65; H132 -8.62 11.83 17.11; H133 -8.25 12.83 18.49; H134 -8.44 11.08 18.71; H135 -6.20 12.55 17.20; H136 -6.02 11.64 18.71; H137 -7.80 9.13 17.53; H138 -6.49 9.31 18.72; H139 -6.21 8.41 17.22; C140 -2.91 5.75 18.10; C141 -1.43 5.84 17.79; N142 -1.02 7.04 17.05; C143 0.33 7.41 17.48; H144 -3.21 6.56 18.77; H145 -3.51 5.82 17.19; H146 -3.14 4.80 18.59; H147 -0.88 5.81 18.74; H148 -1.10 4.93 17.25; H149 1.06 6.63 17.24; H150 0.67 8.32 16.96; H151 0.39 7.57 18.56; C152 0.51 12.65 18.17; C153 -0.09 11.25 18.17; N154 -1.14 11.01 17.17; C155 -2.32 11.81 17.55; H156 -0.25 13.41 18.36; H157 1.26 12.74 18.95; H158 0.98 12.88 17.21; H159 0.70 10.51 18.03; H160 -0.52 11.06 19.17; H161 -3.19 11.59 16.92; H162 -2.61 11.61 18.60; H163 -2.15 12.88 17.45; C164 -1.59 7.62 21.31; C165 -1.38 8.86 20.45; N166 -2.30 8.99 19.33; C167 -3.65 9.27 19.79; H168 -0.84 7.58 22.11; H169 -2.57 7.62 21.79; H170 -1.50 6.71 20.72; H171 -1.44 9.75 21.09; H172 -0.35 8.84 20.06; H173 -4.11 8.43 20.32; H174 -3.67 10.14 20.47; H175 -4.29 9.50 18.94"}, "run_times": ["search for the step's paths with the learned potential PET-MAD and D3(BJ) (175 atoms): 7,115 s on 16 vCPUs (Intel Xeon).", "first guesses at the step's saddles with the learned potential PET-MAD and D3(BJ) (175 atoms): 649 s on 16 vCPUs (Intel Xeon).", "searches for saddles and their ends with a learned potential, and not DFT, 3 runs (175 atoms): 35 to 372 s each on one shared H100.", "turning groups about their bonds, with no energies: 3 s on 4 vCPUs (AMD EPYC).", "relaxations with a learned potential, and not DFT, 2 runs (162 to 175 atoms): 49 to 61 s each on one shared H100.", "checks of the proposed structures with the learned potential PET-MAD and D3(BJ), 2 runs (175 atoms): 76 to 498 s each on 8 vCPUs (Intel Xeon).", "r²SCAN+rVV10 relaxation in our DFT code, with the learned potential PET-MAD choosing the steps, 11 runs (126 to 175 atoms): 37 to 209 s each on 16 vCPUs (AMD EPYC, Intel Xeon 6975P-C).", "r²SCAN+rVV10 single point in our DFT code, with a search for lower electronic states, 17 runs (126 to 175 atoms): 74 to 222 s each on 16 vCPUs (AMD EPYC, Intel Xeon 6975P-C).", "r²SCAN+rVV10 relaxation of a molecule in our DFT code, with the learned potential PET-MAD choosing the steps (49 atoms): 73 s on 16 vCPUs (AMD EPYC).", "r²SCAN+rVV10 single point of a molecule in our DFT code, with a search for lower electronic states (49 atoms): 75 s on 16 vCPUs (AMD EPYC).", "r²SCAN+rVV10 search for saddles and their ends in our DFT code, with the learned potential PET-MAD choosing the steps, 2 runs (175 atoms): 490 to 2,261 s each on 16 vCPUs (AMD EPYC).", "search for the lowest product with the learned potential PET-MAD and D3(BJ) (175 atoms): 983 s on 16 vCPUs (AMD EPYC).", "relaxations with the learned potential PET-MAD and D3(BJ) (162 atoms): 322 s on 16 vCPUs (AMD EPYC).", "r²SCAN+rVV10 relaxation of a molecule in our DFT code, with the learned potential PET-MAD choosing the steps, 3 runs (13 atoms): 32 to 47 s each on 8 vCPUs (AMD EPYC, AMD EPYC 9755).", "r²SCAN+rVV10 single point of a molecule in our DFT code, with a search for lower electronic states, 3 runs (13 atoms): 31 to 47 s each on 8 vCPUs (AMD EPYC, AMD EPYC 9755).", "rev-vdW-DF2 single point in our DFT code, with a search for lower electronic states, 2 runs (126 to 162 atoms): 42 to 83 s each on 16 vCPUs (AMD EPYC).", "RPBE single point in our DFT code, with a search for lower electronic states, 2 runs (126 to 162 atoms): 33 to 77 s each on 16 vCPUs (AMD EPYC).", "HSE06-D3(BJ) single point in our DFT code, with a search for lower electronic states, 2 runs (126 to 162 atoms): 18 to 21 s each on one H200.", "ωB97M-V single point in our DFT code, with a search for lower electronic states, 2 runs (126 to 162 atoms): 41 to 47 s each on one H200.", "rev-vdW-DF2 single point of a molecule in our DFT code, with a search for lower electronic states (49 atoms): 63 s on 16 vCPUs (Intel Xeon).", "RPBE single point of a molecule in our DFT code, with a search for lower electronic states (49 atoms): 28 s on 16 vCPUs (AMD EPYC).", "HSE06-D3(BJ) single point of a molecule in our DFT code, with a search for lower electronic states (49 atoms): 13 s on one H200.", "ωB97M-V single point of a molecule in our DFT code, with a search for lower electronic states (49 atoms): 23 s on one H200.", "rev-vdW-DF2 single point of a molecule in our DFT code, with a search for lower electronic states (13 atoms): 39 s on 8 vCPUs (AMD EPYC).", "RPBE single point of a molecule in our DFT code, with a search for lower electronic states (13 atoms): 20 s on 8 vCPUs (AMD EPYC).", "HSE06-D3(BJ) single point of a molecule in our DFT code, with a search for lower electronic states (13 atoms): 33 s on 8 vCPUs (AMD EPYC).", "ωB97M-V single point of a molecule in our DFT code, with a search for lower electronic states (13 atoms): 85 s on 8 vCPUs (AMD EPYC).", "rev-vdW-DF2 single points on 5 structures in our DFT code, with a search for lower electronic states, 2 runs (175 atoms): 397 to 482 s each on 16 vCPUs (AMD EPYC).", "RPBE single points on 5 structures in our DFT code, with a search for lower electronic states, 2 runs (175 atoms): 199 to 484 s each on 16 vCPUs (AMD EPYC).", "HSE06-D3(BJ) single points on 5 structures in our DFT code, with a search for lower electronic states, 2 runs (175 atoms): 101 s each on one H100.", "ωB97M-V single points on 5 structures in our DFT code, with a search for lower electronic states, 2 runs (175 atoms): 261 to 276 s each on one H100.", "r²SCAN+rVV10 force constants by finite differences in our DFT code, 13 runs (49 to 175 atoms): 390 to 1,980 s each on 16 vCPUs (AMD EPYC, Intel Xeon, Intel Xeon 6975P-C).", "r²SCAN+rVV10 force constants by finite differences in our DFT code (13 atoms): 264 s on 8 vCPUs (AMD EPYC).", "search for paths from the adsorbed complex with the learned potential PET-MAD and D3(BJ) (175 atoms): 3,427 s on 8 vCPUs (AMD EPYC).", "r²SCAN+rVV10 search for a saddle in our DFT code, with the learned potential PET-MAD choosing the steps (175 atoms): 332 s on 16 vCPUs (Intel Xeon)."]}